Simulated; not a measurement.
{"formula": "Tl2TeI6", "space_group": "P2_1/c", "property": "the band gap as a Kohn–Sham gap plus an explicit derivative discontinuity", "method": {"name": "the GLLB-SC potential, starting from the crystal as relaxed in r²SCAN+rVV10", "program": "GPAW 26.7.0", "run_in": "GLLB-SC", "in_general": "Kuisma and colleagues' potential (2010) models exact exchange, and jumps when an electron is added. It runs self-consistently on the ground state's structure, in any antiferromagnetic order, without spin–orbit coupling. Against measured gaps (Tran and Blaha's list, 2017), at measured cells, ours err by 0.35 eV without bias for 29 common s–p semiconductors. They average 0.8 eV too high for 19 wide-gap insulators, and 0.9 too low for four copper(I) compounds. GPAW gives the levels and the discontinuity, and our own scripts find the band edges. Any check in JDFTx uses pseudopotentials from an atomic solver of our own, since it can't read GPAW's files."}, "values": {"band_gap_in_GLLB-SC_in_eV": 2.45, "excess_of_the_least_direct_gap_over_the_band_gap_in_GLLB-SC_in_eV": 0.1}, "structure": {"cell": {"a": 7.682, "b": 8.34, "c": 13.541, "beta": 123.75}, "sites": [["Tl", "4e", 0.2903, 0.096, 0.753], ["Te", "2a", 0, 0, 0], ["I", "4e", 0.1619, 0.0061, 0.2553], ["I", "4e", 0.2266, 0.6947, 0.0394], ["I", "4e", 0.3616, 0.1917, 0.0443]], "relaxed_in": "r²SCAN+rVV10", "starting_structure": "a measured one from the Crystallography Open Database"}, "notes_on_the_results": {"notes": ["Band gap in GLLB-SC, by GPAW, on the structure that r²SCAN+rVV10 gave: 2.45 eV, indirect, from a point near k = (0.06, 0.21, −0.28) to the zone-boundary point k = (0.5, 0, 0). The least direct gap is 2.55 eV, at the zone-boundary point k = (0.5, 0, 0). Here k is in the reciprocal axes of the conventional cell.", "The Kohn–Sham levels lie 1.71 eV apart, and the derivative discontinuity raises the empty ones by 0.74 eV.", "Band gap in r²SCAN+rVV10 itself, by our DFT code in the ground state: 1.67 eV, indirect, from a point near k = (0.08, 0.19, −0.26) to the zone-boundary point k = (0.5, 0, 0)."]}, "run_times": {"this_calculation": ["GPAW, GLLB-SC ground state and band-edge search (18 atoms, 18 k-points): 13 min on 16 vCPUs (AMD EPYC)."]}}